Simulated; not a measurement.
{"formula": "LaCuMgS3", "space_group": "P2_1/m", "property": "elastic stiffness", "method": {"name": "r²SCAN, from the stresses under strains of about 1% with the atoms relaxed, at 0 K", "program": "dft", "known_error": "In our tests of r²SCAN on semiconductors and insulators without moments, the bulk modulus was typically 6% from the measured one (167 crystals), and the shear modulus 4%, mostly too high (57)."}, "notes": ["The constants are the independent ones, in Voigt's notation, with x along a and y in the plane of a and b.", "The first three moduli are a polycrystal's, as Hill's means of Reuss's and Voigt's bounds, and they give the sound speeds and the Debye temperature. The hydrostatic bulk modulus is a single crystal's, in the limit of zero pressure. The minimum conductivity is Cahill's estimate of what vibrations alone would carry in the same solid fully disordered, at high temperature, and isn't the crystal's.", "An elastically stable crystal can still have unstable vibrations.", "The remaining notes are on the crystal's structure and ground state.", "r²SCAN puts Cu's and Ag's filled d levels too high, so such a compound's gap is typically 0.6 to 1.1 eV too narrow, and can close."], "values": {"bulk_modulus_GPa": 68.7, "shear_modulus_GPa": 37.3, "young_modulus_GPa": 94.7, "poisson_ratio": 0.27, "elastically_stable": true, "elastic_constants_GPa": {"C11": 92.7, "C12": 40.3, "C13": 51.4, "C22": 153, "C23": 44.7, "C33": 124, "C44": 36.2, "C55": 37.4, "C66": 41.0, "C15": -14.1, "C25": -3.6, "C35": -9.9, "C46": -2.7}, "density_g_per_cm3": 4.41, "hydrostatic_bulk_modulus_GPa": 66.0, "bulk_modulus_bounds_GPa": [66.0, 71.4], "shear_modulus_bounds_GPa": [36.1, 38.5], "universal_anisotropy_index": 0.41, "bulk_over_shear_modulus": 1.84, "young_moduli_along_x_y_z_GPa": [65.2, 130, 91.2], "linear_compressibilities_along_x_y_z_per_TPa": [7.75, 3.43, 3.97], "longitudinal_sound_speed_km_per_s": 5.18, "transverse_sound_speed_km_per_s": 2.91, "mean_sound_speed_km_per_s": 3.24, "debye_temperature_K": 353, "minimum_lattice_thermal_conductivity_W_per_m_K": 0.82}, "structure": {"cell": {"a": 7.75, "b": 3.856, "c": 8.383, "beta": 103.92}, "sites": [["La", "2e", 0.1933, 0.25, 0.2411], ["Cu", "2e", 0.0847, 0.25, 0.585], ["Mg", "2e", 0.662, 0.25, 0.1538], ["S", "2e", 0.1021, 0.25, 0.8639], ["S", "2e", 0.5645, 0.25, 0.8417], ["S", "2e", 0.7679, 0.25, 0.4789]], "relaxed_in": "r²SCAN", "starting_structure": "a calculated one from the Alexandria database"}, "ground_state": {"method": "r²SCAN", "program": "dft", "energy_above_hull_meV_per_atom": 38, "magnetic_order": "none"}, "run_times": {"this_property": ["r²SCAN relaxation in a fixed cell for the elastic constants, 9 runs (12 atoms, 80 k-points): from 8 s (3 steps) to 16 s (4 steps) on 16 vCPUs (AMD EPYC), summing to 1.9 min."]}}